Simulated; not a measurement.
{"formula": "CaHf2WO8", "space_group": "Cmmm", "property": "elastic stiffness", "method": {"name": "r²SCAN, from the stresses under strains of about 1% with the atoms relaxed, at 0 K", "program": "dft", "known_error": "In our tests of r²SCAN on semiconductors and insulators without moments, the bulk modulus was typically 6% from the measured one (167 crystals), and the shear modulus 4%, mostly too high (57)."}, "notes": ["The constants are the independent ones, in Voigt's notation, with x along a and y in the plane of a and b.", "The first three moduli are a polycrystal's, as Hill's means of Reuss's and Voigt's bounds, and they give the sound speeds and the Debye temperature. The hydrostatic bulk modulus is a single crystal's, in the limit of zero pressure. The minimum conductivity is Cahill's estimate of what vibrations alone would carry in the same solid fully disordered, at high temperature, and isn't the crystal's.", "An elastically stable crystal can still have unstable vibrations.", "The values leave out spin–orbit coupling.", "The remaining notes are on the crystal's structure and ground state.", "The gap in r²SCAN is typically 20 to 30% too narrow, by our tests."], "caution": "Some of these results are doubtful; see the notes after them.", "structure": {"cell": {"a": 6.773, "b": 6.878, "c": 6.507}, "sites": [["Ca", "2a", 0, 0, 0], ["Hf", "4l", 0, 0.5, 0.2454], ["W", "2d", 0, 0, 0.5], ["O", "4i", 0, 0.3197, 0], ["O", "4j", 0, 0.2875, 0.5], ["O", "8o", 0.1965, 0, 0.2913]], "relaxed_in": "r²SCAN", "starting_structure": "a calculated one from the Alexandria database"}, "values": {"bulk_modulus_GPa": 196, "shear_modulus_GPa": 88.9, "young_modulus_GPa": 232, "poisson_ratio": 0.3, "elastically_stable": true, "elastic_constants_GPa": {"C11": 445, "C12": 26.1, "C13": 138, "C22": 381, "C23": 112, "C33": 403, "C44": 62.8, "C55": 96.9, "C66": 37.0}, "density_g_per_cm3": 7.77, "hydrostatic_bulk_modulus_GPa": 194, "bulk_modulus_bounds_GPa": [194, 198], "shear_modulus_bounds_GPa": [75.0, 103], "universal_anisotropy_index": 1.9, "bulk_over_shear_modulus": 2.21, "young_moduli_along_x_y_z_GPa": [398, 349, 332], "linear_compressibilities_along_x_y_z_per_TPa": [1.72, 2.13, 1.3], "longitudinal_sound_speed_km_per_s": 6.37, "transverse_sound_speed_km_per_s": 3.38, "mean_sound_speed_km_per_s": 3.78, "debye_temperature_K": 483, "minimum_lattice_thermal_conductivity_W_per_m_K": 1.3}, "ground_state": {"method": "r²SCAN", "program": "dft", "energy_above_hull_meV_per_atom": 117, "magnetic_order": "none"}, "notes_on_the_results": {"notes": ["The crystal is so anisotropic that its polycrystal's shear modulus, and what follows from that, is only a rough guide."]}, "run_times": {"this_property": ["r²SCAN relaxation in a fixed cell for the elastic constants, 6 runs (12 atoms, 108 k-points, 5 steps): 12 to 17 s each on 16 vCPUs (AMD EPYC), summing to 78 s.", "r²SCAN relaxation in a fixed cell for the elastic constants (12 atoms, 108 k-points, 3 steps): 20 s on 4 vCPUs (AMD EPYC).", "Together these used 22 vCPU-minutes."]}}